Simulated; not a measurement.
{"formula": "TlPd2Se3", "space_group": "P-3m1", "property": "orbital make-up of the electronic states", "method": {"name": "r²SCAN, with Löwdin's projections of the states", "program": "our DFT code", "known_error": "In our tests on 61 crystals, our DFT code and VASP agreed within 0.05 eV on a centre and 1 point on a share nine times in ten, but another choice of orbitals often changes a share by 10 to 60% of itself, and typically moves a centre by 0.1 eV, or by 0.3 for an early metal's d and 0.7 for a metal's p."}, "notes": ["Our DFT code projects the states on free atoms' orbitals, made orthogonal by Löwdin's method, and our own script averages over energy, so counts and shares are approximate.", "A shell's centre is the mean energy of the middle 80% of its filled states, over all its element's atoms, and its marks are the means around their 10% and 90% points. Its count includes its share of the bonds, so a formally empty shell has one too.", "Energies are from the valence-band top, and states are counted down to −12 eV, or −17 for Tl 6s, Tl 6p and Se 4p. A shell may have gaps between its marks, so its centre is a mean and needn't be a level. Weight in a distant band can pull a mark far out, and the centre too.", "The shares of the highest filled and the lowest empty state are means over any states that are degenerate with them. Those within 0.3 eV can differ, since a flatter band nearby can outweigh that state.", "The rest of the states lies in shells that aren't named, such as most elements' outer s, or in no orbital, as between the atoms. Most metals' empty p shells aren't projected on, so their neighbours' counts and shares take in part of that weight.", "These states are calculated without spin–orbit coupling, which would split Se 4p and Tl 6p."], "caution": "The crystal's structure or ground state is in some doubt; see the notes after the results.", "values": {"filled_shells": {"Tl 6s": {"electrons_per_atom": 1.8, "centre_eV": -5.24, "lower_mark_eV": -6.7, "upper_mark_eV": -1.0}, "Tl 6p": {"electrons_per_atom": 1.1, "centre_eV": null, "lower_mark_eV": null, "upper_mark_eV": -1.2}, "Pd 4d": {"electrons_per_atom": 8.9, "centre_eV": -3.32, "lower_mark_eV": -5.1, "upper_mark_eV": -1.6}, "Se 4p": {"electrons_per_atom": 4.3, "centre_eV": -3.12, "lower_mark_eV": -5.5, "upper_mark_eV": -0.9}}, "shares_within_0.3_eV_of_the_valence_band_top_percent": {"Se 4p": 56, "Pd 4d": 20, "Tl 6s": 17, "Tl 6p": 3, "the rest": 3}, "shares_within_0.3_eV_of_the_conduction_band_bottom_percent": {"Se 4p": 43, "Pd 4d": 31, "Tl 6p": 15, "Tl 6s": 2, "the rest": 9}, "shares_of_the_highest_filled_state_percent": {"Se 4p": 55, "Tl 6s": 22, "Pd 4d": 20, "the rest": 2}, "shares_of_the_lowest_empty_state_percent": {"Pd 4d": 38, "Se 4p": 33, "Tl 6p": 16, "the rest": 13}}, "structure": {"cell": {"a": 7.414, "c": 5.957}, "sites": [["Tl", "2d", "1/3", "2/3", 0.3551], ["Pd", "1a", 0, 0, 0], ["Pd", "3e", 0.5, 0, 0], ["Se", "6i", 0.1694, 0.8306, 0.7853]], "relaxed_in": "r²SCAN", "starting_structure": "a calculated one from the Materials Project"}, "ground_state": {"method": "r²SCAN", "program": "our DFT code", "energy_above_hull_meV_per_atom": 0, "magnetic_order": "none"}, "notes_on_the_results": {"notes": ["Part of Tl 6p lies far down, among the s bands, which pull its lower mark down to −12.7 eV, and can pull its centre too, which comes out at −3.95 eV, so neither is given as a value.", "The remaining notes are on the crystal's structure and ground state.", "Without spin–orbit coupling, a narrow gap in r²SCAN of a compound of Sb, Te, Hg or Tl can be too wide as well as too narrow."]}, "run_times": {"this_property": ["Our DFT code, r²SCAN single point with density of states (12 atoms, 5×5×5 k-mesh, 810-point k-mesh for the density of states): 20 s on 16 vCPUs (AMD EPYC)."]}}